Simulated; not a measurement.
{"formula": "La5RuIr2", "space_group": "Cm", "property": "electric field gradients and quadrupole couplings", "method": {"name": "r²SCAN", "program": "dft", "known_error": "These runs use's own PAW data, which differ from the ground state's."}, "notes": ["The gradients are for atoms at rest. Vzz is the tensor's principal value of largest size. A coupling is the size of eQVzz/h, for the isotope's tabulated quadrupole moment Q (Stone, IAEA, INDC(NDS)-0833, 2021). A site's number counts its element's sites in the structure's order.", "Spin–orbit coupling is left out, which can move the gradients at and beside Ir. In our tests it moved some heavy elements' by next to nothing, and Bi's in Bi₂Se₃ by over half."], "caution": "Some of these results are doubtful; see the notes after them.", "structure": {"cell": {"a": 13.074, "b": 5.782, "c": 9.11, "beta": 132.92}, "sites": [["La", "2a", 0, 0, 0], ["La", "2a", 0.1635, 0, 0.536], ["La", "2a", 0.3557, 0, 0.1443], ["La", "2a", 0.5764, 0, 0.7647], ["La", "2a", 0.7966, 0, 0.3882], ["Ru", "2a", 0.267, 0, 0.3904], ["Ir", "2a", 0.0793, 0, 0.7627], ["Ir", "2a", 0.868, 0, 0.1443]], "relaxed_in": "r²SCAN", "starting_structure": "a calculated one from the Alexandria database"}, "values": {"sites": {"La1": {"Vzz_1e21_V_per_m2": -8.24, "asymmetry": 0.22, "isotope": "139La", "quadrupole_coupling_size_MHz": 41.0, "highest_NQR_line_MHz": 8.75}, "La2": {"Vzz_1e21_V_per_m2": 13.9, "asymmetry": 0.6, "isotope": "139La", "quadrupole_coupling_size_MHz": 69.1, "highest_NQR_line_MHz": 14.2}, "La3": {"Vzz_1e21_V_per_m2": 4.56, "asymmetry": 0.74, "isotope": "139La", "quadrupole_coupling_size_MHz": 22.7, "highest_NQR_line_MHz": 4.59}, "La4": {"Vzz_1e21_V_per_m2": 7.82, "asymmetry": 0.54, "isotope": "139La", "quadrupole_coupling_size_MHz": 39.0, "highest_NQR_line_MHz": 8.09}, "La5": {"Vzz_1e21_V_per_m2": 2.43, "asymmetry": 0.9, "isotope": "139La", "quadrupole_coupling_size_MHz": 12.1, "highest_NQR_line_MHz": 2.37}, "Ru": {"Vzz_1e21_V_per_m2": 2.38, "asymmetry": 0.69, "isotope": "101Ru", "quadrupole_coupling_size_MHz": 26.5, "highest_NQR_line_MHz": 7.38}, "Ir1": {"Vzz_1e21_V_per_m2": -9.7, "asymmetry": 0.42, "Vzz_axis": "towards a neighbouring La", "isotope": "191Ir", "quadrupole_coupling_size_MHz": 191, "highest_NQR_line_MHz": 98.4}, "Ir2": {"Vzz_1e21_V_per_m2": -6.85, "asymmetry": 0.31, "Vzz_axis": "at 78° to its shortest bond (to La)", "isotope": "191Ir", "quadrupole_coupling_size_MHz": 135, "highest_NQR_line_MHz": 68.6}}}, "ground_state": {"method": "r²SCAN", "program": "dft", "energy_above_hull_meV_per_atom": 33, "magnetic_order": "none"}, "notes_on_the_results": {"notes": ["By Löwdin's projections in the DFT code, Ir1's d orbitals hold 8.15 electrons, and dxy + dx²−y² − (dxz + dyz)/2 − dz² is +0.03, with z along the axis of Vzz; Ir2's d orbitals hold 8.17 electrons, and dxy + dx²−y² − (dxz + dyz)/2 − dz² is −0.05, with z along the axis of Vzz. These counts move charge from anions to cations, so they compare only between sites with like neighbours, and to about 0.03 electron. A positive imbalance makes Vzz more positive, but uneven p orbitals, which aren't counted, often outweigh it.", "The gradient at Ir1 and Ir2 is less sure than the known error says.", "At La1, La2, La3, La4, La5 and Ru, a coarser mesh of k-points may change the gradient by up to a quarter, or by 0.04 × 10²¹ V/m² where it is small.", "Where the asymmetry is near 1, Vzz's sign and axis say little."]}, "run_times": {"this_property": ["r²SCAN single point with electric field gradients (8 atoms, 1,620 k-points): 2.8 min on 16 vCPUs (Intel Xeon).", "r²SCAN single point with electric field gradients on a coarser k-mesh as a check (8 atoms, 768 k-points): 2.8 min on 4 vCPUs (Intel Xeon).", "r²SCAN single point (8 atoms, 360 k-points): 26 s on 16 vCPUs (AMD EPYC).", "Together these used 62 vCPU-minutes."]}}